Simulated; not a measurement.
{"formula": "SrHg4F12", "space_group": "Im-3", "property": "band gap", "method": {"name": "HSE06, without phonons or spin–orbit coupling", "program": "dft", "known_error": "In our tests HSE06 and r²SCAN disagreed on which magnets are half-metals, as on Co₂MnSi and Co₂FeSi, and we have no test of one spin's gap against measurement."}, "notes": ["HSE06 exaggerates a metal's splitting of the spins, and can make a half-metal of one that really has no such gap, or no moments.", "The calculation keeps the crystal's symmetry, so it could miss a gap that needs orbitals or charges to order, or atoms to pair.", "The remaining notes are on the crystal's structure and ground state.", "Without a U, r²SCAN can turn an insulating oxide or halide with moments into a metal.", "r²SCAN can give a metal moments that are too large, or that the real one lacks, and can choose the wrong order."], "caution": "Some of these results are doubtful; see the notes after them.", "values": {"band_gap_eV": 0.0, "gap_of_one_spin_eV": 3.5, "sizes_of_the_largest_moments_within_atomic_spheres_μB": {"Hg": 0.18, "F": 0.12}}, "structure": {"cell": {"a": 8.604}, "sites": [["Sr", "2a", 0, 0, 0], ["Hg", "8c", 0.25, 0.25, 0.25], ["F", "24g", 0, 0.1923, 0.2504]], "relaxed_in": "r²SCAN", "starting_structure": "a calculated one from the Alexandria database"}, "ground_state": {"method": "r²SCAN", "program": "dft", "energy_above_hull_meV_per_atom": 55, "band_gap_eV": 0.0, "band_gap_with_spin_orbit_eV": 0.0, "magnetic_order": "ferromagnetic", "kind_of_order_is_decided_in_this_method": false}, "notes_on_the_results": {"notes": ["It is a half-metal in HSE06: the majority spin has a gap of 3.50 eV, with the Fermi level about 0.2 eV above the gap's lower edge.", "In r²SCAN it isn't a half-metal.", "HSE06's run for the gap ends with other moments than the ground state's: the net moment per formula unit goes from 0.52 to 2.00 μB.", "The remaining notes are on the crystal's structure and ground state.", "The magnetic order is undecided, since the lowest states are too close to rank with confidence.", "The ground state's Fermi level lies about 0.4 eV below a gap of about 1.9 eV, with 2 holes between them for every 17 atoms."]}, "run_times": {"this_property": ["HSE06 single point with band energies (17 atoms, 4×4×4 k-mesh, bands at 4 k-points, spin-polarised): 2.0 min on 16 vCPUs (Intel Xeon)."]}}